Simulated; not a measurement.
{"formula": "Sr6Sn2Ge", "space_group": "P-62m", "property": "plasma frequency and Fermi velocity", "method": {"name": "r²SCAN", "program": "The DFT code and BoltzTraP2 26.3.1", "known_error": "In our tests on 28 metals, its plasma frequencies missed the measured ones by 13% in the median and were mostly too high, most of all in the magnets Fe and FeSn, at 1.7 and 2.6 times the measured."}, "caution": "Some of these results are doubtful; see the notes after them.", "values": {"plasma_frequency_eV": null, "rms_fermi_velocity_1e5_m_per_s": null, "resistivity_times_mean_free_path_1e-16_ohm_m2": null}, "structure": {"cell": {"a": 8.745, "c": 5.015}, "sites": [["Sr", "3f", 0.249, 0, 0], ["Sr", "3g", 0.5862, 0, 0.5], ["Sn", "2c", "1/3", "2/3", 0], ["Ge", "1b", 0, 0, 0.5]], "relaxed_in": "r²SCAN", "starting_structure": "a calculated one from the Alexandria database"}, "ground_state": {"method": "r²SCAN", "program": "dft", "energy_above_hull_meV_per_atom": 39, "magnetic_order": "none"}, "notes_on_the_results": {"notes": ["BoltzTraP2 interpolated the bands from 6253 irreducible k-points. The sums over the Fermi surface are at 300 K, without spin–orbit coupling. The plasma frequency is Drude's, unscreened. All electrons are taken to have one mean free path λ, which isn't calculated. Correlations that make electrons heavier are left out. The figures below failed a check, so they are only a guide, and aren't given as values.", "The plasma frequency is 0.12 eV in the ab plane and 0.71 along c, with a root mean square of 0.42. The root-mean-square velocity is 5.51 × 10⁵ m/s. On their own k-mesh, these sums have 0.008 states per eV and atom at the Fermi level.", "The resistivity times λ is 8600 × 10⁻¹⁶ Ω m² in the ab plane and 697 along c, with a harmonic mean of 1800. A product of over 999 isn't given as a value, since it is only rough, and the k-mesh's noise can make it far too low.", "With under 0.02 states per eV and atom at the Fermi level the sums are unsure, since the k-meshes may miss or misjudge such small pockets of carriers. The valence and conduction bands overlap by next to nothing, if at all, so the number of carriers depends strongly on the temperature.", "A plasma frequency under 0.2 eV may be mostly the k-mesh's noise.", "The remaining notes are on the crystal's structure and ground state.", "The ground state's bands, in r²SCAN, touch or overlap only slightly, and that functional can close a real gap."]}, "run_times": {"this_property": ["r²SCAN single point with band energies (9 atoms, 200 k-points, bands at 30 k-points): 26 s on 4 vCPUs (AMD EPYC).", "r²SCAN single point with band energies, 14 runs (9 atoms, 200 k-points): from 13 s (bands at 70 k-points) to 2.0 min (bands at 2,085 k-points) on 16 vCPUs, summing to 10 min.", "BoltzTraP2, band interpolation and Boltzmann transport, 6 runs (9 atoms, 4 bands): from 2 s (30 irreducible k-points) to 33 s (2,340 irreducible k-points) on 4 vCPUs (AMD EPYC), summing to 51 s.", "BoltzTraP2, band interpolation and Boltzmann transport (9 atoms, 4 bands, 6,253 irreducible k-points): 4.8 min on 32 vCPUs (AMD EPYC).", "Together these used 5.3 vCPU-hours."]}}